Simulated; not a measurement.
{"what": "The least recoil energy that knocks CuCl off a surface, as in sputtering and in the ion step of plasma atomic layer etching", "surface": "bare Cu(111), then modified (added Cl: 4 in the cell, or 6.1 per nm²)", "kick": "It's given to the group CuCl, led by its Cu, with ligands that it shared with its neighbours, along the outward normal. All its atoms get the same velocity, whereas a real collision usually hits one. Of a recoil of the Cu alone, only 64% would be the motion of the group as a whole, so its threshold could be quite different.", "series": "Other records change the material, its ending, the modifier, its coverage, the kicked atoms or the angle.", "method": "Born–Oppenheimer molecular dynamics in plane-wave PAW DFT, with r²SCAN in VASP, a cutoff of 400 eV and no dipole correction. It has a shifted 2×2 mesh, Gaussian smearing of 0.2 eV, whose free energy it follows, and the PAW files Cl and Cu.", "search": "The kicked atoms are given one common velocity, and the rest start still, at 0 K. Velocity Verlet moves them on VASP's forces, with no thermostat and a time step that keeps each move under about 0.1 Å. As bonds stretch, the electrons are solved again from spin-polarised starts, and a lower state is taken. A trial near the threshold then goes back to about where that state became the lower. The energy that it still gains is added to the outward motion of the kicked atoms and their ligands. A trial ends once the leading atom has turned back, or has come clear, with whatever it carries, by 2.5 Å more than the covalent radii's sum and at least 4 Å, or by 0.8 Å less once it's over the whole slab and pulled by under 0.2 eV/Å. One that does neither in 1.6 ps or 700 steps, or that nears the slab's next image, counts as not leaving. One that is clear counts as leaving if it has energy to spare. That is its kinetic energy along the normal, less the binding that remains and the numerical drift of the total energy, of which a hot molecule, or one with atoms that weren't kicked, is charged only its rise's share. The binding comes from the slab and the fragment calculated apart, each neutral and as it stands. Kicks are tried until one that takes it off and one that doesn't lie within 6%. That assumes that a stronger kick never does less, which can fail where the atom runs into others or can take them with it. Where that seemed likely, a weaker kick was tried too.", "limits": "This is one site and one direction, and counts only the first flight. What leaves is taken to be neutral, and the electrons stay in their lowest state that was found. Their total spin is free to change, which a real flight may be too quick for, and would then cost more. There are no vibrations, which would spread the threshold, and no spin–orbit coupling, which would lower it for a heavy open-shell atom. It isn't the ion energy at which sputtering begins, since an ion passes on only part of its energy, and that has to be turned outwards.", "check_against_measurements": "Three thresholds in r²SCAN were checked against electron-beam damage. A threshold's largest part is the energy to free an atom, which was checked by 24 elements' cohesive energies, without zero-point or spin–orbit terms. In r²SCAN those are a mean of 0.36 eV (6%) off, and the differences between elements 0.51 eV (25%), of which 94% have the right sign. The three thresholds meet the marks that were set beforehand, but those differences miss theirs, of 20%, so a comparison between elemental solids is rough. Cu's own cohesive energy is 3.86 eV, 10.7% over the measured one (Kittel, 2005). Its bonds to other elements weren't checked.", "slab": "Cu₆₀Cl₄, over 66 Å². The slab was cut from the bulk crystal, with 5 atomic layers. The lowest 2 are held at the bulk's places. The modified layer is the lowest, in r²SCAN+rVV10 in our DFT code, of those that learned potentials proposed after 9,316 trial structures. A plasma leaves a layer that is less ordered, and often thicker. Its lattice is r²SCAN+rVV10's, from our DFT code. Its free atoms were relaxed in r²SCAN in VASP, to a largest force of 0.04 eV/Å.", "threshold_in_r²SCAN": {"eV": 4.87, "between_eV": [4.8, 5.064], "found": "where the spare energy vanishes, by interpolation", "the_Cu_leaves_just_above_it_as": "CuCl", "ratio_to_the_frozen_removal_energy": 1.03}, "the_kicked_atoms": {"about": "In r²SCAN, before the kick. Bonds are judged by distance, up to 1.25 times the covalent radii's sum, but none is counted between a compound's cations, and only one for an H on a non-metal. Bader's charges scatter by about 0.1 e between like atoms.", "kicked_mass_Da": 99.0, "depth_of_the_Cu_under_the_highest_atom_Å": 1.86, "bonds_to_the_rest_Å": {"Cu–Cu": [2.48, 2.5, 2.5, 2.5, 2.5, 2.5, 2.51, 2.54, 2.54], "Cl–Cu": [2.37, 2.37]}, "bonds_within_the_group_Å": {"Cu–Cl": [2.37]}, "in_the_way": "Going straight, a kicked Cu would pass 2.89 Å from Cl 62. They're 3.44 Å apart at rest, and their covalent radii sum to 2.34.", "Bader_charges_e": {"the_kicked_Cu": 0.15, "the_whole_group": -0.36, "mean_of_the_atoms_that_hold_it": {"Cu": 0.11}}}, "frozen_removal_energy": {"about": "The energy to take the kicked atoms far away with every atom frozen, theirs and the slab's, as single points on the r²SCAN structure. The slab and the free atoms are each neutral, and each the lowest that a few starting spins led to. The other methods start from r²SCAN's electronic states, and only rVV10 has long-range dispersion. Nothing relaxes, so it's more than a desorption energy.", "eV": {"r²SCAN": 4.74, "r²SCAN+rVV10": 5.2, "PBEsol": 4.95, "RPBE": 3.05}, "the_methods": "agree that it costs energy", "spread_eV": 2.14, "spread_%_of_r²SCAN's": 45.2, "moments_in_r²SCAN_μB": {"free CuCl": 0, "the slab that is left": 0.0}}, "trials_in_r²SCAN": [{"kick_eV": 4.08, "outcome": "the Cu turned back", "after_fs": 429, "steps_calculated": 102, "highest_rise_of_the_group's_centre_Å": 4.04, "drift_of_the_total_energy_%_of_the_kick": 0.0}, {"kick_eV": 4.8, "outcome": "CuCl comes clear, but would fall back", "after_fs": 565, "steps_calculated": 135, "highest_rise_of_the_group's_centre_Å": 5.55, "kinetic_energy_along_the_normal_eV": 0.0, "binding_that_remains_eV": 0.08, "spare_eV": -0.06, "drift_of_the_total_energy_%_of_the_kick": -0.2}, {"kick_eV": 5.064, "outcome": "CuCl leaves", "after_fs": 368, "steps_calculated": 92, "highest_rise_of_the_group's_centre_Å": 5.41, "kinetic_energy_along_the_normal_eV": 0.23, "binding_that_remains_eV": 0.09, "spare_eV": 0.16, "drift_of_the_total_energy_%_of_the_kick": -0.6}, {"kick_eV": 6.413, "outcome": "CuCl₂ comes clear, but would fall back", "after_fs": 378, "steps_calculated": 104, "highest_rise_of_the_group's_centre_Å": 5.8, "kinetic_energy_along_the_normal_eV": 0.18, "binding_that_remains_eV": 0.65, "spare_eV": -0.43, "gained_by_changes_of_spin_state_eV": 0.04, "drift_of_the_total_energy_%_of_the_kick": -1.0}, {"kick_eV": 6.766, "outcome": "CuCl leaves", "after_fs": 292, "steps_calculated": 83, "highest_rise_of_the_group's_centre_Å": 6.02, "kinetic_energy_along_the_normal_eV": 0.48, "binding_that_remains_eV": 0.14, "spare_eV": 0.38, "drift_of_the_total_energy_%_of_the_kick": -0.9}, {"kick_eV": 6.933, "outcome": "CuCl leaves", "after_fs": 256, "steps_calculated": 76, "highest_rise_of_the_group's_centre_Å": 5.92, "kinetic_energy_along_the_normal_eV": 1.02, "binding_that_remains_eV": 0.13, "spare_eV": 0.91, "drift_of_the_total_energy_%_of_the_kick": -0.5}], "the_slowest_flight_that_left": {"about": "In r²SCAN, after the kick of 5.064 eV. The rise, the kinetic energy and the pull are along the normal, for the centre of mass of the kicked atoms with any ligands that hung on them, less any that have broken away. Their moment is that within the PAW spheres, which hold only part of it.", "columns": ["fs", "rise_Å", "kinetic_energy_eV", "the_cell's_potential_energy_eV", "pull_back_eV_per_Å", "moment_μB"], "rows": [[16.74, 0.51, 4.48, 0.57, 1.73, 0.0], [34.5, 1.01, 3.67, 1.23, 1.48, 0.0], [56.19, 1.56, 2.83, 2.0, 1.43, 0.0], [78.62, 2.05, 2.16, 2.66, 1.27, 0.0], [105.89, 2.57, 1.56, 3.31, 1.0, 0.0], [137.15, 3.07, 1.08, 3.22, 0.93, 0.0], [171.62, 3.52, 0.73, 3.0, 0.01, 0.0], [211.54, 4.05, 0.93, 3.44, 1.06, 0.0], [251.73, 4.51, 0.49, 4.1, 0.86, 0.0], [309.78, 5.0, 0.29, 4.42, 0.17, 0.0]], "hardest_pull_eV_per_Å": 1.8, "at_a_rise_of_Å": 0.6, "as_CuCl_comes_clear": {"angle_from_the_normal_deg": 18, "kinetic_energy_of_its_sideways_motion_eV": 0.02, "kinetic_energy_of_its_rotation_and_vibration_eV": 0.13, "kinetic_energy_of_the_slab_eV": 0.34, "largest_move_of_an_atom_of_the_slab_Å": 2.49}}, "tests_of_the_method": {"The frozen removal energy in r²SCAN on a shifted 4×4 mesh": {"eV": 4.72, "difference_eV": -0.02, "difference_%": -0.3}, "The frozen removal energy in r²SCAN with harder or semicore PAW files at 600 eV": {"eV": 4.77, "difference_eV": 0.03, "difference_%": 0.6}, "The whole search in r²SCAN with half the time step": {"eV": 4.87, "difference_eV": -0.01, "difference_%": -0.2, "between_eV": [4.736, 4.996], "note": "The kicks that were tried don't resolve this difference."}}, "structure": {"about": "In Å, with atoms counted from 0.", "cell": [[8.721, 0.0, 0.0], [-4.36, 7.553, 0.0], [0.0, 0.0, 24.0]], "symbols": ["Cu", "Cu", "Cu", "Cu", "Cu", "Cu", "Cu", "Cu", "Cu", "Cu", "Cu", "Cu", "Cu", "Cu", "Cu", "Cu", "Cu", "Cu", "Cu", "Cu", "Cu", "Cu", "Cu", "Cu", "Cu", "Cu", "Cu", "Cu", "Cu", "Cu", "Cu", "Cu", "Cu", "Cu", "Cu", "Cu", "Cu", "Cu", "Cu", "Cu", "Cu", "Cu", "Cu", "Cu", "Cu", "Cu", "Cu", "Cu", "Cu", "Cu", "Cu", "Cu", "Cu", "Cu", "Cu", "Cu", "Cu", "Cu", "Cu", "Cu", "Cl", "Cl", "Cl", "Cl"], "positions": [[-1.454, 2.518, 2.0], [-1.454, 5.035, 2.0], [-3.634, 6.294, 2.0], [0.727, 1.259, 2.0], [0.727, 3.776, 2.0], [2.907, 0.0, 2.0], [2.907, 2.518, 2.0], [2.907, 5.035, 2.0], [0.727, 6.294, 2.0], [5.087, 1.259, 2.0], [5.087, 3.776, 2.0], [7.267, 0.0, 2.0], [-0.727, 1.259, 4.056], [-0.727, 3.776, 4.056], [-2.907, 5.035, 4.056], [1.454, 0.0, 4.056], [1.454, 2.518, 4.056], [-0.727, 6.294, 4.056], [3.634, 1.259, 4.056], [3.634, 3.776, 4.056], [1.454, 5.035, 4.056], [5.814, 0.0, 4.056], [5.814, 2.518, 4.056], [3.634, 6.294, 4.056], [-0.001, -0.002, 6.127], [-0.002, 2.515, 6.101], [-2.181, 3.774, 6.127], [-2.183, 6.291, 6.101], [2.179, 1.255, 6.101], [-0.001, 5.032, 6.101], [4.359, -0.002, 6.127], [4.358, 2.515, 6.101], [2.179, 3.774, 6.127], [2.178, 6.291, 6.101], [6.539, 1.255, 6.101], [4.359, 5.032, 6.101], [-3.632, 6.277, 8.178], [0.73, 1.264, 8.18], [-1.452, 2.501, 8.178], [-1.451, 5.04, 8.18], [2.892, -0.007, 8.178], [0.711, 3.769, 8.178], [0.728, 6.277, 8.178], [5.09, 1.264, 8.18], [2.908, 2.501, 8.178], [2.91, 5.04, 8.18], [7.252, -0.007, 8.178], [5.072, 3.769, 8.178], [-2.918, 5.044, 10.209], [1.466, -0.005, 10.209], [-0.738, 1.268, 10.209], [-0.714, 3.772, 10.209], [-0.738, 6.275, 10.209], [1.442, 2.499, 10.209], [1.443, 5.044, 10.209], [5.827, -0.004, 10.209], [3.623, 1.268, 10.209], [3.647, 3.772, 10.209], [3.623, 6.275, 10.209], [5.803, 2.499, 10.209], [2.174, 3.766, 12.068], [4.354, -0.01, 12.068], [8.714, -0.01, 12.068], [6.534, 3.766, 12.068]], "held_atoms": [0, 1, 2, 3, 4, 5, 6, 7, 8, 9, 10, 11, 12, 13, 14, 15, 16, 17, 18, 19, 20, 21, 22, 23], "kicked_atoms": [48, 63], "direction_of_the_kick": [0, 0, 1], "moves_of_over_0.2_Å_by_the_end_of_the_trial_at_5.064_eV": {"Cu 48": [-0.25, 0.39, 5.45], "Cu 52": [-0.07, -0.17, 0.1], "Cl 62": [1.26, -2.09, -0.46], "Cl 63": [-0.45, 0.78, 5.34]}}, "run_times": ["r²SCAN relaxation in VASP (64 atoms): 2,756 s on 32 vCPUs (AMD EPYC).", "single point in VASP (r²SCAN), 12 runs (61 to 64 atoms): 260 to 1,214 s each on 32 vCPUs (AMD EPYC, Intel Xeon).", "single points of a free atom or molecule in VASP, in several spin states (r²SCAN), 8 runs (2 to 3 atoms): 97 to 426 s each on 16 vCPUs (AMD EPYC, Intel Xeon).", "a leg of a r²SCAN trajectory in VASP, 21 runs (64 atoms): 984 to 9,098 s each on 32 vCPUs (AMD EPYC, Intel Xeon).", "single points in VASP (r²SCAN, r²SCAN+rVV10, PBEsol, RPBE), 2 runs (62 to 64 atoms): 479 to 498 s each on 32 vCPUs (AMD EPYC, Intel Xeon).", "single points of a free atom or molecule in VASP, in several spin states (r²SCAN, r²SCAN+rVV10, PBEsol, RPBE) (2 atoms): 178 s on 16 vCPUs (AMD EPYC).", "r²SCAN single point in VASP, with Bader's charges by critic2 (64 atoms): 431 s on 32 vCPUs (AMD EPYC)."]}